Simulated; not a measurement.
{"formula": "Fe2(SeO4)3", "space_group": "P2_1/c", "property": "relaxed structure and formation energy", "method": {"name": "r²SCAN+U (U = 2.5 eV on Fe)", "program": "dft", "known_error": "On oxides and halides with a U in our tests, it missed measured formation enthalpies by 0.03 eV per atom and volumes by 1% on average. Its competing phases and elements may have used any of our builds. Put on one zero, their energies agreed within 0.13 meV per atom in nine of ten, but about one magnetic run in fifty ended in another state."}, "notes": ["A learned potential took the relaxation's first steps, and DFT finished it. No distortion of lower symmetry was looked for, except any that an order of spins or orbitals brings, so the crystal may be unstable against one.", "The hull is built from a list of measured and predicted phases of these elements, in the same method. Most of those were relaxed by a learned potential and then loosely by DFT, which in a few left the potential's cell as it was.", "The energies of the metals with a U, and of O₂, F₂ and Cl₂, each have a shift that is fitted to measured formation enthalpies.", "A label such as Fe1 counts that element's sites, in the structure's order.", "The formation energy is relative to Fe's fitted energy, trigonal Se and O₂'s fitted energy.", "In our tests on oxides, the gap in r²SCAN with a U missed measured ones by 0.5 eV on average, and was about as often too wide as too narrow.", "r²SCAN+U can choose the wrong magnetic order, or give one to a crystal that really has none."], "caution": "Some of these results are doubtful; see the notes after them.", "structure": {"cell": {"a": 8.577, "b": 8.939, "c": 14.604, "beta": 124.66}, "sites": [["Fe", "4e", 0.1308, 0.0322, 0.3828], ["Fe", "4e", 0.3675, 0.0322, 0.1155], ["Se", "4e", 0.0323, 0.6186, 0.6434], ["Se", "4e", 0.2554, 0.1242, 0.6522], ["Se", "4e", 0.4561, 0.7471, 0.9933], ["O", "4e", 0.0367, 0.7143, 0.1907], ["O", "4e", 0.1143, 0.0795, 0.6897], ["O", "4e", 0.1178, 0.0034, 0.2443], ["O", "4e", 0.1467, 0.0962, 0.5183], ["O", "4e", 0.1644, 0.6113, 0.5946], ["O", "4e", 0.1901, 0.0762, 0.9536], ["O", "4e", 0.2499, 0.6701, 0.9459], ["O", "4e", 0.2969, 0.1957, 0.1769], ["O", "4e", 0.3771, 0.1227, 0.4352], ["O", "4e", 0.45, 0.023, 0.7211], ["O", "4e", 0.4574, 0.6878, 0.3882], ["O", "4e", 0.4947, 0.6217, 0.5827]], "relaxed_in": "r²SCAN+U (U = 2.5 eV on Fe)", "before_relaxation": {"source": "a calculated one from the Materials Project", "space_group": "P2_1/c", "cell": {"a": 8.57, "b": 8.934, "c": 14.581, "beta": 124.67}, "sites": [["Fe", "4e", 0.1305, 0.0323, 0.3821], ["Fe", "4e", 0.3679, 0.0315, 0.1159], ["Se", "4e", 0.0323, 0.6189, 0.6431], ["Se", "4e", 0.2549, 0.1241, 0.6518], ["Se", "4e", 0.4555, 0.7471, 0.9925], ["O", "4e", 0.0367, 0.7137, 0.1914], ["O", "4e", 0.114, 0.0789, 0.6903], ["O", "4e", 0.1188, 0.004, 0.2446], ["O", "4e", 0.1455, 0.0952, 0.5171], ["O", "4e", 0.1649, 0.612, 0.5937], ["O", "4e", 0.1915, 0.0764, 0.9542], ["O", "4e", 0.2483, 0.6698, 0.9452], ["O", "4e", 0.2951, 0.1945, 0.1758], ["O", "4e", 0.3761, 0.1224, 0.4355], ["O", "4e", 0.4513, 0.023, 0.7213], ["O", "4e", 0.4569, 0.688, 0.3867], ["O", "4e", 0.4948, 0.6208, 0.5827]]}}, "values": {"formation_energy_eV_per_atom": -1.024, "energy_above_hull_meV_per_atom": 0, "band_gap_eV": 2.72, "gap_is_direct": false, "least_direct_gap_eV": 2.8, "density_g_per_cm3": 3.9, "volume_Å3_per_atom": 13.54, "magnetic_order": "ferrimagnetic", "kind_of_order_is_decided_in_this_method": true, "net_moment_μB_per_formula_unit": 0.0, "dimensions_of_bonding": 3, "is_polar": false, "nearest_neighbours_Å": {"Se–O": 1.63, "Fe–O": 1.97}, "neighbours": {"Fe1 and Fe2": "6 O at 1.97 to 2.07 Å [FeO₆ octahedron, angles 83 to 100°]", "Se1, Se2 and Se3": "4 O at 1.63 to 1.65 Å [SeO₄ tetrahedron, angles 106 to 113°]", "O1, O2, O3, O4, O5, O6, O7, O8, O9, O10, O11 and O12": "1 Se at 1.63 to 1.65 Å and 1 Fe at 1.97 to 2.07 Å (Se–O–Fe 131 to 154°)"}, "lowest_mixture_of_other_formulas": [{"formula": "Fe2(SeO3)3", "space_group": "P6_3/m", "share_of_atoms": 0.824, "formation_energy_eV_per_atom": -1.183}, {"formula": "O2", "share_of_atoms": 0.176}], "energy_above_that_mixture_meV_per_atom": -50}, "notes_on_the_results": {"notes": ["Through its 6 O, each Fe shares corners with 6 Se. Through its 4 O, each Se shares corners with 4 Fe.", "Another structure of this formula, one built by analogy with a form of Al₂Se₃O₁₂, in space group R-3, lies 1 meV per atom below the crystal, which counts as a tie, and its volume is about 6% larger.", "The relaxed crystal is itself among the listed phases, one from the Materials Project, and the Materials Project or the COD lists a sample in its space group.", "Its opposed Fe moments are equal, as in an antiferromagnet, and it counts as ferrimagnetic only because no symmetry relates their sites.", "Occupations of the d shells' natural orbitals, out of 1 for each spin, with U = 2.5 eV on Fe: Fe1, majority 0.99 × 4, 0.98 and minority 0.22 × 2, 0.09 × 3; Fe2, majority 0.99 × 5 and minority 0.23, 0.22, 0.10, 0.09, 0.08.", "The band gap runs from the top of the valence bands at a point near k = (0.19, 0, 0.26) in the spin of the negative moments to the bottom of the conduction bands at the zone-boundary point k = (0.5, 0.5, 0) in the other. The least direct gap within one spin lies at a point near k = (0.42, 0.27, −0.04). Here k is in the reciprocal axes of the conventional cell."]}, "run_times": {"relaxation_and_ground_state": ["The learned potential PET-OMat, first guess at the structure, which DFT may not use (68 atoms): 16 s on 4 vCPUs (Intel Xeon).", "r²SCAN+U single point, 2 runs (68 atoms, 12 k-points, spin-polarised): 73 to 74 s each on 4 vCPUs (Intel Xeon).", "r²SCAN+U single point, 56 runs: from 18 s (68 atoms, 12 k-points, light settings) to 2.1 min (68 atoms, 48 k-points, spin-polarised) on 16 vCPUs, summing to 44 min.", "r²SCAN+U single point (136 atoms, 9 k-points, spin-polarised, light settings): 4 s on one H100 GPU.", "r²SCAN+U relaxation (68 atoms, 12 k-points, spin-polarised, 6 steps): 5 s on one H100 GPU.", "r²SCAN+U single point with band energies, 3 runs (68 atoms, 48 k-points, spin-polarised): from 97 s (bands at 40 k-points) to 3.6 min (bands at 51 k-points) on 16 vCPUs, summing to 7.4 min.", "Together these used 14 vCPU-hours and 10 s of an H100."]}}